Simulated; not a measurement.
{"formula": "K2FeSnCl6", "space_group": "P-1", "property": "magnetic ground state among collinear orders", "method": {"name": "r²SCAN+U+rVV10 (U = 2.5 eV on Fe)", "program": "dft", "known_error": "On oxides and halides with a U in our tests, it told rightly whether a magnet has a net moment or is an antiferromagnet in 158 of 184, missed measured ordered moments by 0.3 μB on average, and gave an order to 10 of 11 that really have none. Its competing phases and elements may have used any of our builds. Put on one zero, their energies agreed within 0.13 meV per atom in nine of ten, but about one magnetic run in fifty ended in another state."}, "notes": ["The moments are spins alone, and a site's is that within a sphere whose radius is about 0.4 of its atom's shortest bond.", "A label such as Cl3 counts that element's sites, in the structure's order.", "The values with spin–orbit coupling rest on a further run, with no atom moved and the spins started along c. All the others leave it out.", "In our tests on five chlorides and bromides, the gap in r²SCAN with a U was up to 1.5 eV too narrow."], "caution": "Some of these results are doubtful; see the notes after them.", "values": {"magnetic_order": "antiferromagnetic", "kind_of_order_is_decided_in_this_method": true, "net_moment_μB_per_formula_unit": 0.0, "site_moments_μB": {"Fe": [3.58, -3.58], "Cl3": [0.03, -0.03]}, "with_spin_orbit": {"sizes_of_spin_moments_μB": {"Fe": 3.58}}, "without_it_on_the_same_k_points": {"sizes_of_spin_moments_μB": {"Fe": 3.58}}, "list_of_orders": [{"order": "the ground state's order (spins opposed in none of the Fe–Fe pairs at 6.98 Å, none at 7.18 Å, none at 7.32 Å and all at 7.35 Å)", "energy_meV_per_magnetic_atom": -6.2}, {"order": "spins opposed in all of the Fe–Fe pairs at 6.98 Å, none at 7.18 Å, all at 7.32 Å and 1/3 at 7.35 Å", "energy_meV_per_magnetic_atom": -6.0}, {"order": "spins opposed in none of the Fe–Fe pairs at 6.98 Å, all at 7.18 Å, all at 7.32 Å and 1/3 at 7.35 Å", "energy_meV_per_magnetic_atom": -5.6}, {"order": "spins opposed in all of the Fe–Fe pairs at 6.98 Å, all at 7.18 Å, none at 7.32 Å and 1/3 at 7.35 Å", "energy_meV_per_magnetic_atom": -5.3}, {"order": "parallel spins", "energy_meV_per_magnetic_atom": 0}]}, "structure": {"cell": {"a": 6.982, "b": 7.32, "c": 7.346, "alpha": 119.79, "beta": 88.86, "gamma": 119.76}, "sites": [["K", "2i", 0.2587, 0.5004, 0.7699], ["Fe", "1a", 0, 0, 0], ["Sn", "1f", 0.5, 0, 0.5], ["Cl", "2i", 0.2423, 0.4759, 0.1898], ["Cl", "2i", 0.1895, 0.0431, 0.319], ["Cl", "2i", 0.2885, -0.0329, 0.8213]], "relaxed_in": "r²SCAN+U+rVV10 (U = 2.5 eV on Fe)", "starting_structure": "a calculated one from the Alexandria database"}, "ground_state": {"method": "r²SCAN+U+rVV10", "program": "dft", "energy_above_hull_meV_per_atom": 46}, "notes_on_the_results": {"notes": ["By their coarse meshes of k-points, the list's energies can be several meV off.", "Spins are parallel out to 7.32 Å, and opposed in all of the Fe–Fe pairs at 7.35 Å and in all at 10.03 Å. The spins form alternating (001) layers, 6.1 Å apart. With its spins parallel, the net moment is 4.00 μB per formula unit, which counts the spin outside the spheres too.", "This is the lowest state found from nine collinear starts. The list's distances and energies, per Fe, are from rougher runs with fewer k-points, on the structure relaxed from parallel spins. With the full k-points, and relaxed only where that promised a gain, this state lies 6.0 meV per Fe below parallel spins. Relaxing this order promised next to no gain, so its structure is the one to which the parallel start relaxed. The list leaves out further states, from −1.8 up.", "The electrons with a U may settle in several states, and this is the lowest that a search found in this cell."]}}